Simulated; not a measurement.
{"formula": "SrScAsH2", "space_group": "Cmcm", "property": "Bader charges", "method": {"name": "r²SCAN, with Bader's analysis of the density", "program": "our DFT code", "known_error": "In our tests on over 100 crystals, our DFT code's and VASP's mean charges of an element differed by 0.01 e in the median, and by about 0.3 e at most, in perchlorates, where our DFT code's match a calculation with all the electrons."}, "notes": ["A Bader charge is not an oxidation state: in a salt it's usually smaller, and in an alloy it also counts how the atoms share the space.", "Our own script averages the atoms' charges, and gives any maximum of the density on a bond between two like atoms of a non-metal or metalloid to those atoms.", "Electrons between the atoms, as in an electride, count as an atom's unless the density has a maximum there."], "caution": "The crystal's structure or ground state is in some doubt; see the notes after the results.", "values": {"mean_charges_e": {"Sr": 1.48, "Sc": 1.72, "As": -1.73, "H": -0.73}, "mean_basin_volumes_Å3": {"Sr": 18.6, "Sc": 11.0, "As": 33.7, "H": 11.0}}, "structure": {"cell": {"a": 3.881, "b": 11.966, "c": 7.352}, "sites": [["Sr", "4c", 0, 0.2692, 0.25], ["Sc", "4a", 0, 0, 0], ["As", "4c", 0, 0.5442, 0.25], ["H", "8f", 0, 0.1669, 0.5578]], "relaxed_in": "r²SCAN", "starting_structure": "a calculated one from the Alexandria database"}, "ground_state": {"method": "r²SCAN", "program": "our DFT code", "energy_above_hull_meV_per_atom": 0, "magnetic_order": "none"}, "notes_on_the_results": {"notes": ["The remaining notes are on the crystal's structure and ground state.", "The ground state's bands, in r²SCAN, touch or overlap only slightly, and that functional can close a real gap."]}, "run_times": {"this_property": ["Our DFT code, r²SCAN single point with Bader charges (10 atoms, 540 k-points): 30 s on 4 vCPUs (Intel Xeon)."]}}